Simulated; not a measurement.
{"material": "amorphous SiO₂/largely crystalline HfO₂ with an oxide layer of 50% Dy and 50% Hg", "family": "dipole layers between amorphous silica and largely crystalline hafnia", "design": {"dopant": "Hg", "codopant": "Dy", "share": 50}, "added_cations_1e14_per_cm2": {"Dy": 3.63, "Hg": 3.63}, "method": "Learned potentials made this structure. NEP89 quenched the two films, and PET-MAD relaxed them, and then, with every mass set to 25 u, melted the middle of the stack at 5000 K, held it at 3200 K for 4.5 ps, cooled it to 1400 K in 9 ps and then to 100 K, and relaxed it. r²SCAN in our DFT code at 500 eV (PAW, Γ point, dipole correction) then relaxed it for up to 12 steps, towards 0.12 eV/Å. Atoms tagged 0 stayed where the potentials put them, and those tagged 2 moved as one body. The undoped stacks' and crystalline oxides' values were calculated beforehand in our DFT code, with the same PAW files. A threshold shift is the vacuum step of a blank, which is the same stack with a layer of HfO₂, less this stack's. The learned potential is poor for open 4f shells, so it melted Y in place of Dy, and only the DFT relaxation tells the two apart. There Dy is trivalent, with its 4f electrons held in the core, so their levels are left out of the gap.", "check_against_measurements": "This method missed its check: for six elements, differences between mean shifts were 0.32 V off, where 0.25 was allowed and predicting no change gives 0.44. That supports a large change's direction, and not its size. The other quantities are unchecked. Measured with Dy alone, in other stacks: about −0.25 V from a 1 nm cap, of which an unknown share reached the interface (Van Elshocht et al., Journal of Vacuum Science and Technology B 27, 209, 2009). No measured shift was compared for Hg.", "limits": "There is no silicon channel, gate metal or fixed charge, and the layer was put at the interface by hand. The potentials have no explicit long-range electrostatics. PET-MAD's energies favour large dipoles more than r²SCAN's do, so it probably exaggerates differences between layers. The slab's free faces can set its gap. The melt's height is fixed by an assumed volume for each oxide, which the added thickness mostly repeats.", "note": "This is one small glass. Its step scatters from glass to glass by 0.6 to 1.2 V, depending on the layer, so only the mean of many is a prediction. A state's shares are as our DFT code divides it among the atoms, and another division would give other shares.", "caution": "Some of these results are doubtful; see the notes after them.", "zero_of_the_shifts": "The blank only adds HfO₂ to HfO₂, which should shift nothing, yet its vacuum step lies 0.26 ± 0.05 V from that of the stack with no layer, for an unknown cause. So the zero of these shifts is unsure by about that much, and those from the blank were mostly more negative than the measured ones.", "left_out_of_the_mean_because": "the gap was under 0.2 eV", "r2SCAN": {"vacuum_step_hafnia_less_silica_eV": 0.19, "slab_gap_eV": 0.039, "highest_filled_state_shares": {"O": 0.96, "Si": 0.0, "Hf": 0.04, "Dy": 0.0, "Hg": 0.0}, "lowest_empty_state_shares": {"O": 0.5, "Si": 0.02, "Hf": 0.02, "Dy": 0.01, "Hg": 0.46}, "threshold_shift_V": -1.335, "largest_force_left_eV_per_angstrom": 2.079, "dopants": {"Dy": {"effective_coordination_number": 5.14, "oxygen_bond_angstrom": 2.253, "share_of_its_oxygens_on_Si": 0.71, "share_of_its_oxygens_on_Hf": 0.35}, "Hg": {"effective_coordination_number": 2.5, "oxygen_bond_angstrom": 2.121, "share_of_its_oxygens_on_Si": 0.67, "share_of_its_oxygens_on_Hf": 0.56}}, "Si_O_Si_bridges": 37, "oxygens_on_one_Si": 22, "O_O_bonds": 0}, "structure_from_the_learned_potentials": {"cell_angstrom": [10.5, 10.5, 29.0], "elements": "O O O O O O O O O Si O O Si Si O Si Si Si O O O O O O O Si O O O O O Si O O O O O O O O O O Si Si Si O Si O O O Si O O O Si Si O O Si Si Si O Si O Si Si O O Si O Si Si O Hf O O Hf Hf Hf O O Hf Hf O O O O Hf O O O O Hf Hf Hf Hf Hf O O O O Hf Hf O O O Hf O Hf O O O Hf Hf O O Hf O O Hf O Hf O O O Hf Hf O O O O O O Hf O O O O O O O O O O Dy O Hg O Dy O Dy Hg O Dy O Hg O O O O Hg O", "tags": "011011101101010001010010001001110010000111001101111111010001000001001111211122121221111211221111112221122222122211212222221212211111221222121111111111111111111111", "positions_angstrom": [[2.528, 2.356, 7.707], [2.649, 8.42, 10.984], [9.488, 10.309, 10.692], [9.384, 2.866, 5.434], [2.963, 3.18, 12.482], [7.808, 3.108, 14.482], [1.939, 9.56, 18.37], [5.701, 1.542, 8.092], [3.432, 1.222, 17.957], [2.437, 8.682, 9.37], [9.777, 0.232, 5.704], [0.882, 6.044, 11.339], [1.121, 2.605, 8.481], [8.877, 10.117, 12.179], [4.651, 5.591, 5.164], [5.046, 5.304, 8.318], [5.757, 1.38, 6.479], [10.126, 9.369, 9.582], [10.267, 6.33, 7.52], [4.217, 2.006, 10.331], [6.161, 8.542, 7.822], [0.676, 4.146, 8.324], [4.563, 9.39, 12.568], [8.3, 8.687, 6.152], [2.06, 7.514, 8.305], [2.782, 2.344, 6.088], [4.903, 1.993, 15.906], [6.246, 7.569, 5.379], [6.214, 5.723, 7.287], [9.898, 7.846, 10.111], [1.208, 9.717, 9.354], [9.856, 6.408, 10.888], [2.756, 3.814, 5.4], [6.211, 10.37, 6.005], [6.782, 2.233, 10.62], [10.495, 1.789, 7.639], [9.468, 9.701, 8.158], [2.093, 6.323, 5.995], [4.251, 1.66, 5.866], [3.911, 9.168, 8.912], [1.221, 2.278, 10.054], [5.955, 8.521, 10.484], [6.706, 8.83, 6.325], [8.045, 3.649, 6.02], [2.946, 9.466, 12.184], [2.686, 1.051, 15.326], [3.29, 5.213, 5.983], [7.2, 10.146, 11.991], [9.286, 8.797, 12.954], [4.793, 6.655, 9.183], [3.393, 1.958, 16.508], [5.476, 4.019, 9.177], [2.659, 0.571, 11.957], [8.912, 6.218, 12.179], [1.117, 7.121, 7.034], [3.734, 1.85, 11.866], [1.428, 1.684, 5.439], [7.371, 4.934, 5.192], [9.78, 4.975, 8.286], [7.887, 4.387, 15.469], [6.162, 5.963, 5.681], [6.855, 2.518, 6.044], [9.676, 9.382, 6.588], [8.59, 4.231, 7.46], [10.389, 1.69, 6.008], [5.23, 8.221, 9.08], [3.717, 4.89, 7.513], [0.492, 8.458, 6.342], [6.078, 8.94, 12.03], [9.287, 5.339, 9.771], [5.625, 2.414, 9.54], [2.609, 8.384, 17.438], [3.509, 9.13, 23.836], [2.901, 4.353, 18.648], [7.285, 5.726, 14.831], [1.595, 3.052, 19.268], [1.76, 2.729, 23.406], [1.76, 7.978, 23.403], [8.295, 7.188, 13.781], [7.012, 6.689, 23.772], [1.019, 5.156, 17.684], [3.509, 5.314, 22.305], [5.26, 7.977, 23.404], [9.384, 4.649, 16.143], [3.677, 8.756, 16.221], [1.154, 7.864, 16.89], [6.72, 5.418, 20.244], [0.014, 0.064, 22.305], [9.212, 3.078, 18.494], [4.491, 3.249, 19.022], [0.008, 3.88, 23.829], [5.259, 9.444, 22.016], [0.327, 3.257, 17.255], [5.21, 1.416, 19.416], [10.0, 6.545, 17.149], [10.484, 9.845, 17.398], [5.046, 7.04, 16.493], [7.137, 0.124, 20.115], [0.011, 6.69, 23.772], [3.511, 1.44, 23.778], [1.761, 4.193, 22.014], [5.18, 6.595, 19.717], [1.877, 1.007, 19.423], [8.762, 9.448, 22.012], [1.762, 1.467, 21.824], [8.763, 6.719, 21.818], [8.76, 2.727, 23.398], [0.011, 9.131, 23.83], [8.673, 1.421, 19.65], [7.007, 3.878, 23.825], [5.257, 1.465, 21.818], [7.011, 1.438, 23.769], [7.432, 4.442, 18.646], [7.198, 9.265, 18.19], [5.26, 6.716, 21.82], [6.988, 2.62, 19.555], [5.258, 2.728, 23.399], [8.759, 4.196, 22.011], [8.766, 1.468, 21.816], [0.01, 5.313, 22.304], [1.763, 6.715, 21.82], [7.01, 0.062, 22.303], [8.615, 0.404, 17.83], [3.51, 3.881, 23.831], [3.623, 0.376, 20.246], [7.009, 5.313, 22.303], [3.51, 0.063, 22.309], [10.487, 0.392, 20.086], [2.68, 3.416, 16.722], [0.399, 2.775, 15.216], [7.031, 3.814, 16.746], [9.138, 8.384, 17.909], [1.763, 9.442, 22.012], [8.761, 7.98, 23.4], [10.351, 10.122, 15.54], [3.51, 6.688, 23.775], [0.01, 1.439, 23.775], [5.258, 4.195, 22.009], [9.582, 7.148, 15.279], [7.011, 9.129, 23.829], [4.898, 1.544, 12.93], [8.795, 5.808, 18.503], [3.485, 5.525, 20.174], [5.744, 5.78, 17.911], [7.1, 1.842, 12.811], [6.695, 0.454, 14.595], [3.78, 4.439, 13.893], [5.927, 8.328, 19.329], [7.098, 1.602, 16.29], [4.281, 5.922, 15.088], [4.641, 10.488, 14.802], [1.437, 7.201, 14.013], [0.711, 1.285, 17.654], [0.758, 0.852, 14.186], [6.499, 8.38, 16.498], [1.222, 4.086, 10.987], [3.555, 7.164, 18.062], [6.513, 7.873, 13.113], [9.255, 0.986, 12.94], [5.983, 0.394, 17.803], [0.83, 4.736, 14.498], [2.072, 9.181, 13.508]]}, "structure_after_r2SCAN": {"cell_angstrom": [10.5, 10.5, 29.0], "elements": "O O O O O O O O O Si O O Si Si O Si Si Si O O O O O O O Si O O O O O Si O O O O O O O O O O Si Si Si O Si O O O Si O O O Si Si O O Si Si Si O Si O Si Si O O Si O Si Si O Hf O O Hf Hf Hf O O Hf Hf O O O O Hf O O O O Hf Hf Hf Hf Hf O O O O Hf Hf O O O Hf O Hf O O O Hf Hf O O Hf O O Hf O Hf O O O Hf Hf O O O O O O Hf O O O O O O O O O O Dy O Hg O Dy O Dy Hg O Dy O Hg O O O O Hg O", "tags": "011011101101010001010010001001110010000111001101111111010001000001001111211122121221111211221111112221122222122211212222221212211111221222121111111111111111111111", "positions_angstrom": [[2.528, 2.356, 7.707], [2.635, 8.477, 10.931], [9.637, 10.37, 10.66], [9.384, 2.866, 5.434], [2.902, 3.224, 12.437], [8.0, 3.522, 14.047], [2.184, 9.576, 18.025], [5.701, 1.542, 8.092], [3.624, 1.287, 17.611], [2.465, 8.72, 9.306], [9.777, 0.232, 5.704], [0.577, 5.883, 11.73], [1.121, 2.605, 8.481], [8.954, 10.306, 12.116], [4.651, 5.591, 5.164], [5.046, 5.304, 8.318], [5.757, 1.38, 6.479], [10.203, 9.397, 9.55], [10.267, 6.33, 7.52], [4.249, 2.094, 10.284], [6.161, 8.542, 7.822], [0.676, 4.146, 8.324], [4.64, 9.665, 12.298], [8.3, 8.687, 6.152], [2.06, 7.514, 8.305], [2.782, 2.344, 6.088], [5.162, 2.124, 15.672], [6.246, 7.569, 5.379], [6.214, 5.723, 7.287], [10.084, 7.87, 10.158], [1.261, 9.777, 9.236], [9.714, 6.479, 10.937], [2.756, 3.814, 5.4], [6.211, 10.37, 6.005], [6.882, 2.28, 10.485], [10.495, 1.789, 7.639], [9.468, 9.701, 8.158], [2.093, 6.323, 5.995], [4.251, 1.66, 5.866], [3.952, 9.178, 8.889], [1.17, 2.262, 10.05], [6.059, 8.518, 10.422], [6.706, 8.83, 6.325], [8.045, 3.649, 6.02], [3.03, 9.615, 12.022], [2.959, 1.156, 15.001], [3.29, 5.213, 5.983], [7.3, 10.306, 11.81], [9.298, 9.001, 12.961], [4.784, 6.654, 9.193], [3.625, 2.075, 16.184], [5.514, 4.044, 9.161], [2.671, 0.711, 11.862], [8.573, 6.529, 12.07], [1.117, 7.121, 7.034], [3.783, 1.968, 11.819], [1.428, 1.684, 5.439], [7.371, 4.934, 5.192], [9.78, 4.975, 8.286], [7.997, 4.593, 15.226], [6.162, 5.963, 5.681], [6.855, 2.518, 6.044], [9.676, 9.382, 6.588], [8.59, 4.231, 7.46], [10.389, 1.69, 6.008], [5.25, 8.206, 9.07], [3.717, 4.89, 7.513], [0.492, 8.458, 6.342], [6.144, 9.15, 11.881], [9.297, 5.393, 9.777], [5.66, 2.442, 9.492], [2.889, 8.381, 17.13], [3.685, 9.179, 23.464], [3.127, 4.449, 18.293], [7.297, 6.002, 14.866], [1.793, 3.116, 18.867], [1.936, 2.778, 23.033], [1.937, 8.027, 23.031], [8.192, 7.507, 13.756], [7.188, 6.738, 23.4], [1.211, 5.222, 17.433], [3.685, 5.363, 21.933], [5.436, 8.026, 23.032], [9.528, 4.792, 15.87], [4.002, 8.804, 15.98], [1.429, 7.839, 16.562], [6.886, 5.468, 19.887], [0.19, 0.114, 21.933], [9.404, 3.086, 18.137], [4.659, 3.252, 18.704], [0.184, 3.929, 23.457], [5.435, 9.494, 21.644], [0.549, 3.304, 16.992], [5.373, 1.426, 19.049], [10.218, 6.541, 16.981], [10.738, 9.888, 17.111], [5.38, 7.061, 16.151], [7.323, 0.13, 19.698], [0.187, 6.739, 23.4], [3.687, 1.489, 23.406], [1.937, 4.243, 21.642], [5.346, 6.654, 19.37], [2.08, 1.086, 19.109], [8.938, 9.498, 21.64], [1.938, 1.516, 21.452], [8.939, 6.768, 21.446], [8.936, 2.776, 23.026], [0.187, 9.181, 23.458], [8.86, 1.427, 19.307], [7.183, 3.927, 23.453], [5.433, 1.514, 21.446], [7.187, 1.488, 23.397], [7.597, 4.473, 18.343], [7.436, 9.303, 17.745], [5.436, 6.766, 21.448], [7.159, 2.584, 19.046], [5.434, 2.777, 23.027], [8.936, 4.246, 21.638], [8.942, 1.518, 21.444], [0.186, 5.362, 21.931], [1.939, 6.765, 21.448], [7.186, 0.111, 21.931], [8.845, 0.426, 17.45], [3.686, 3.93, 23.459], [3.801, 0.386, 19.876], [7.185, 5.363, 21.931], [3.686, 0.112, 21.937], [10.682, 0.42, 19.669], [2.894, 3.521, 16.366], [0.572, 2.919, 14.912], [7.211, 3.887, 16.437], [9.4, 8.401, 17.543], [1.939, 9.491, 21.64], [8.938, 8.029, 23.028], [10.756, 10.083, 15.219], [3.686, 6.738, 23.403], [0.186, 1.488, 23.403], [5.434, 4.244, 21.637], [9.874, 7.082, 14.928], [7.187, 9.179, 23.457], [5.001, 1.714, 12.827], [9.029, 5.808, 18.291], [3.688, 5.562, 19.825], [5.953, 5.769, 17.581], [7.208, 2.067, 12.642], [6.988, 0.634, 14.375], [3.721, 4.582, 13.73], [6.087, 8.333, 18.73], [7.353, 1.72, 16.12], [4.331, 6.068, 14.838], [4.956, 10.545, 14.695], [1.066, 7.806, 14.136], [0.938, 1.341, 17.27], [1.021, 1.024, 13.905], [6.9, 8.414, 15.972], [0.972, 3.989, 11.056], [3.771, 7.123, 17.744], [6.428, 8.187, 13.109], [9.383, 1.184, 12.808], [6.159, 0.362, 17.353], [0.58, 4.9, 13.981], [2.25, 9.335, 13.387]]}, "notes_on_the_results": {"known_limit": "Where our DFT code holds a lanthanide's 4f shell in the core, it uses pslibrary's PAW files with an added f projector. That projector was set by agreement with VASP, so a repeat in VASP isn't wholly independent. "}, "run_times": ["melt and quench of 2 cells with the learned potential PET-MAD, 64 runs (162 atoms): 2,277 to 5,205 s each on 4 vCPUs (AMD EPYC, Intel Xeon).", "r²SCAN relaxation in our DFT code, 122 runs (162 atoms): 187 to 1,549 s each on 16 vCPUs (AMD EPYC, Intel Xeon).", "HSE06 single point in our DFT code, 3 runs (162 atoms): 560 to 1,473 s each on 16 vCPUs (AMD EPYC, Intel Xeon)."]}